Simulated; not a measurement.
{"formula": "Zr5Al", "space_group": "Cm", "property": "Bader charges", "method": {"name": "r²SCAN, with Bader's analysis of the density", "program": "our DFT code", "known_error": "In our tests on over 100 crystals, our DFT code's and VASP's mean charges of an element differed by 0.01 e in the median, and by about 0.3 e at most, in perchlorates, where our DFT code's match a calculation with all the electrons."}, "notes": ["Sites are numbered by element in the order of the structure's list, and are given only where an element's atoms differ by 0.05 e or more.", "A Bader charge is not an oxidation state: in a salt it's usually smaller, and in an alloy it also counts how the atoms share the space.", "Our own script averages the atoms' charges, and gives any maximum of the density on a bond between two like atoms of a non-metal or metalloid to those atoms.", "Electrons between the atoms, as in an electride, count as an atom's unless the density has a maximum there."], "caution": "The crystal's structure or ground state is in some doubt; see the notes after the results.", "structure": {"cell": {"a": 11.483, "b": 3.185, "c": 7.523, "beta": 105.07}, "sites": [["Zr", "2a", 0, 0, 0], ["Zr", "2a", 0.0379, 0, 0.6227], ["Zr", "2a", 0.3138, 0, 0.6792], ["Zr", "2a", 0.3692, 0, 0.2644], ["Zr", "2a", 0.6491, 0, 0.3357], ["Al", "2a", 0.7163, 0, 0.9541]], "relaxed_in": "r²SCAN", "starting_structure": "a calculated one from the Alexandria database"}, "values": {"mean_charges_e": {"Zr": 0.22, "Al": -1.08}, "charges_of_unlike_sites_e": {"Zr1": 0.3, "Zr2": 0.11, "Zr3": 0.27, "Zr4": 0.35, "Zr5": 0.04}, "mean_basin_volumes_Å3": {"Zr": 21.8, "Al": 23.9}}, "ground_state": {"method": "r²SCAN", "program": "our DFT code", "energy_above_hull_meV_per_atom": 86, "magnetic_order": "none"}, "notes_on_the_results": {"notes": ["The remaining notes are on the crystal's structure and ground state.", "Another structure of this formula, one from Alexandria in space group Cmmm, lies 50 meV per atom below the crystal."]}, "run_times": {"this_property": ["Our DFT code, r²SCAN single point with Bader charges (6 atoms, 768 k-points): 43 s on 4 vCPUs (Intel Xeon)."]}}